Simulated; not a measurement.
{"formula": "ScMgRhSn", "space_group": "F-43m", "property": "spin–orbit splittings at the band edges", "method": {"name": "r²SCAN with spin–orbit coupling", "program": "dft", "known_error": "In our tests on 11 semiconductors with no atom heavier than tellurium, r²SCAN's split-off energies were typically 5% under the measured ones (in Carrier and Wei, arXiv:cond-mat/0403409), while its gaps are usually too narrow, and its spin splittings have had only one test against measurement (Sakano et al., arXiv:1205.3005)."}, "notes": ["The bands, and so the gap, were made self-consistent with spin–orbit coupling, with no atom moved.", "Coordinates of k are in the reciprocal axes of the conventional cell.", "The remaining notes are on the crystal's structure and ground state.", "In an intermetallic compound, boride, carbide or silicide of a transition metal, the gap in r²SCAN can be too wide as well as too narrow."], "structure": {"cell": {"a": 6.572}, "sites": [["Sc", "4a", 0, 0, 0], ["Mg", "4c", 0.25, 0.25, 0.25], ["Rh", "4d", 0.75, 0.75, 0.75], ["Sn", "4b", 0.5, 0.5, 0.5]], "relaxed_in": "r²SCAN", "starting_structure": "a calculated one from the Open Quantum Materials Database"}, "values": {"r²SCAN_gap_without_the_coupling_eV": 0.42, "r²SCAN_gap_with_the_coupling_eV": 0.42, "valence_top_at": "near k = (0.27, 0.27, 0)", "conduction_bottom_at": "near k = (0.78, 0.01, 0.01)", "valence_spin_splitting_meV": 3, "conduction_spin_splitting_meV": 2}, "ground_state": {"method": "r²SCAN", "program": "dft", "energy_above_hull_meV_per_atom": 91, "magnetic_order": "none"}, "notes_on_the_results": {"notes": ["Without the coupling, neither edge is a threefold level that lies clear of the other bands, so no split-off energy is given.", "Spins at the valence edge: the band's two branches lie 3.1 meV apart. The edge is a valley away from the k-points at which time reversal makes them meet, so it has no linear coefficient.", "Spins at the conduction edge: the band's two branches lie 1.6 meV apart. The edge is a valley away from the k-points at which time reversal makes them meet, so it has no linear coefficient. Of such points the band comes nearest to the edge at X, 5.5 meV higher, near which its branches part by 2αk, with α of 0.05 eV Å across [1 0 0] and next to nothing along it."]}, "run_times": {"this_property": ["r²SCAN+SOC single point with band energies (4 atoms, 6×6×6 k-mesh, with a search for the band edges over many further k-points): 11 s on 4 vCPUs (AMD EPYC)."]}}